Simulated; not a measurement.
{"formula": "Mn3TeO8", "space_group": "Cmc2_1", "property": "altermagnetism and spin splitting", "method": {"name": "r²SCAN+U (U = 1.7 eV on Mn)", "program": "dft", "known_error": "Its classing of a given order agreed with a second analysis for all 137 antiferromagnets in our tests, so it is as sure as the calculated order and structure."}, "notes": ["The values leave out spin–orbit coupling.", "The remaining notes are on the crystal's structure and ground state.", "In our tests on oxides, the gap in r²SCAN with a U missed measured ones by 0.5 eV on average, and was about as often too wide as too narrow.", "r²SCAN+U can choose the wrong magnetic order, or give one to a crystal that really has none.", "With a U, an order of the d orbitals can distort a crystal far more than it really does."], "values": {"is_altermagnet": false, "largest_spin_moment_within_a_sphere_μB": 3.32, "best_other_order_less_best_altermagnet_meV_per_magnetic_atom": -5.5}, "structure": {"cell": {"a": 5.747, "b": 10.486, "c": 9.171}, "sites": [["Mn", "4a", 0, 0.1738, 0], ["Mn", "8b", 0.2478, 0.4219, 0.0044], ["Te", "4a", 0, 0.3168, 0.7262], ["O", "4a", 0, 0.0084, 0.9158], ["O", "4a", 0, 0.1616, 0.6133], ["O", "4a", 0, 0.3336, 0.0969], ["O", "4a", 0, 0.4654, 0.8603], ["O", "8b", 0.2161, 0.2423, 0.8668], ["O", "8b", 0.2441, 0.3952, 0.6174]], "relaxed_in": "r²SCAN+U (U = 1.7 eV on Mn)", "starting_structure": "a calculated one from the Alexandria database"}, "ground_state": {"method": "r²SCAN+U", "program": "dft", "energy_above_hull_meV_per_atom": 67, "magnetic_order": "antiferromagnetic"}, "notes_on_the_results": {"notes": ["In the calculated order, spins are opposed in all of the Mn2–Mn2 pairs at 2.85 Å and in none at 2.90 Å. An element's sites are numbered as they come in the structure. The real crystal's pattern can be another.", "It isn't an altermagnet, since a translation takes one spin's atoms to the other's, which makes the two spins' bands the same at every k-point. Of the orders that were searched, the best altermagnet lies 5.5 meV per Mn higher. That compares the best order of each sort on the structure and k-points of the search's rougher runs, and so leaves out what each gains by relaxing.", "The remaining notes are on the crystal's structure and ground state.", "The crystal's relaxation began in space group P6_3mc with 24 atoms in the primitive cell, and didn't keep that symmetry.", "Another structure of this formula, one from OQMD in space group P1, lies 38 meV per atom below the crystal."]}}